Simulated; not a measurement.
{"material": "amorphous SiO₂/largely crystalline HfO₂ with an oxide layer of 75% Be and 25% Y", "family": "dipole layers between amorphous silica and largely crystalline hafnia", "design": {"dopant": "Be", "codopant": "Y", "share": 25}, "added_cations_1e14_per_cm2": {"Be": 5.44, "Y": 1.81}, "method": "Learned potentials made this structure. NEP89 quenched the two films, and PET-MAD relaxed them, and then, with every mass set to 25 u, melted the middle of the stack at 5000 K, held it at 3200 K for 4.5 ps, cooled it to 1400 K in 9 ps and then to 100 K, and relaxed it. r²SCAN at 500 eV (PAW, Γ point, dipole correction) then relaxed it for up to 12 steps, towards 0.12 eV/Å. Atoms tagged 0 stayed where the potentials put them, and those tagged 2 moved as one body. The undoped stacks' and crystalline oxides' values were calculated beforehand in the DFT code, with the same PAW files. A threshold shift is the vacuum step of a blank, which is the same stack with a layer of HfO₂, less this stack's.", "check_against_measurements": "This method missed its check: for six elements, differences between mean shifts were 0.32 V off, where 0.25 was allowed and predicting no change gives 0.44. That supports a large change's direction, and not its size. The other quantities are unchecked. No measured shift was compared for Be. Measured with Y alone, in other stacks: −0.14 V for 0.1 nm of its oxide, and −0.22 V for 0.7 nm (Zheng et al., IEEE Transactions on Electron Devices, 2022).", "limits": "There is no silicon channel, gate metal or fixed charge, and the layer was put at the interface by hand. The potentials have no explicit long-range electrostatics. PET-MAD's energies favour large dipoles more than r²SCAN's do, so it probably exaggerates differences between layers. The slab's free faces can set its gap. The melt's height is fixed by an assumed volume for each oxide, which the added thickness mostly repeats.", "note": "This is one small glass. Its step scatters from glass to glass by 0.6 to 1.2 V, depending on the layer, so only the mean of many is a prediction. A state's shares are as the DFT code divides it among the atoms, and another division would give other shares.", "zero_of_the_shifts": "The blank only adds HfO₂ to HfO₂, which should shift nothing, yet its vacuum step lies 0.26 ± 0.05 V from that of the stack with no layer, for an unknown cause. So the zero of these shifts is unsure by about that much, and those from the blank were mostly more negative than the measured ones. This layer's mean shift is negative from the blank and positive from the stack with no layer, so the calculation doesn't show which way it moves a threshold.", "threshold_shift_of_all_cells_V": {"mean": -0.084, "standard_error": 0.073, "cells": 128, "mean_from_the_stack_with_no_layer": 0.18}, "r2SCAN": {"vacuum_step_hafnia_less_silica_eV": -1.973, "slab_gap_eV": 3.92, "highest_filled_state_shares": {"O": 0.94, "Si": 0.04, "Hf": 0.0, "Y": 0.0, "Be": 0.02}, "lowest_empty_state_shares": {"O": 0.41, "Si": 0.0, "Hf": 0.59, "Y": 0.0, "Be": 0.0}, "threshold_shift_V": 0.329, "largest_force_left_eV_per_angstrom": 0.083, "dopants": {"Be": {"effective_coordination_number": 3.14, "oxygen_bond_angstrom": 1.556, "share_of_its_oxygens_on_Si": 0.47, "share_of_its_oxygens_on_Hf": 0.67}, "Y": {"effective_coordination_number": 5.09, "oxygen_bond_angstrom": 2.232, "share_of_its_oxygens_on_Si": 0.42, "share_of_its_oxygens_on_Hf": 0.58}}, "Si_O_Si_bridges": 40, "oxygens_on_one_Si": 16, "O_O_bonds": 0}, "structure_from_the_learned_potentials": {"cell_angstrom": [10.5, 10.5, 28.0], "elements": "O Si Si O O Si Si O O Si O O Si O O O O O Si O O O O O O O O O Si O O Si O O O Si Si O O O Si O O O Si O O Si O O Si Si Si O Si O O O O Si O O Si Si Si O Si Si O O O O O O Hf O Hf Hf O O O O Hf Hf O Hf O O O O O O Hf Hf O O Hf Hf O O Hf O O Hf Hf O O O O Hf Hf O O Hf O O Hf O O O O O Hf O O Hf O Hf O Hf O O O O Hf O O O Hf O O O O Hf Y Be O O O Be Be Be O Y O O Be O Be O O", "tags": "01110100000101101000111101010101000000001111011110100011100101011101100111221122212122111222121122112212222111121121112212121211122222121122112111111111111111111", "positions_angstrom": [[0.079, 10.281, 7.693], [9.626, 4.933, 12.808], [8.114, 5.982, 10.434], [0.857, 3.67, 9.844], [1.404, 2.57, 7.489], [6.255, 3.993, 8.908], [5.028, 10.358, 7.057], [2.867, 2.865, 5.379], [10.083, 4.404, 7.713], [9.795, 4.608, 6.101], [2.537, 8.238, 8.461], [6.281, 2.785, 9.986], [1.362, 2.436, 5.868], [6.194, 4.343, 15.343], [2.996, 10.002, 10.287], [9.0, 10.304, 5.534], [7.216, 7.156, 11.081], [5.268, 10.115, 8.636], [1.043, 3.939, 8.289], [8.203, 4.44, 5.75], [8.874, 9.034, 9.091], [5.109, 6.248, 12.23], [1.55, 1.776, 11.625], [0.693, 8.751, 10.188], [4.459, 1.349, 6.754], [9.728, 10.011, 12.544], [0.972, 0.906, 5.477], [5.064, 8.527, 10.707], [0.024, 10.211, 6.056], [6.483, 1.839, 17.065], [4.045, 9.175, 6.524], [6.148, 1.876, 11.314], [6.815, 3.069, 7.533], [0.403, 8.743, 5.534], [2.076, 5.134, 7.894], [9.358, 0.05, 8.745], [3.682, 5.298, 8.116], [0.218, 3.483, 5.341], [10.279, 6.094, 5.651], [7.656, 1.917, 5.414], [5.848, 7.649, 11.818], [8.709, 4.261, 14.031], [0.458, 4.105, 12.425], [2.862, 4.068, 11.355], [0.621, 7.326, 6.274], [4.863, 4.973, 9.347], [8.536, 4.959, 11.624], [4.617, 9.962, 10.129], [5.044, 0.726, 11.065], [2.228, 7.192, 6.064], [0.888, 7.322, 13.848], [4.264, 2.882, 6.225], [7.805, 0.562, 6.279], [8.265, 0.832, 7.824], [9.091, 0.862, 11.706], [5.711, 2.933, 12.488], [7.411, 5.094, 9.264], [6.435, 10.212, 6.275], [4.238, 3.925, 7.482], [3.172, 5.751, 15.271], [4.31, 6.599, 7.362], [1.758, 6.511, 15.01], [3.308, 7.849, 7.073], [1.412, 3.319, 11.337], [10.111, 7.956, 9.267], [9.639, 0.82, 10.169], [7.058, 3.302, 5.962], [9.523, 9.679, 14.154], [3.379, 5.04, 16.752], [5.545, 3.432, 5.346], [0.199, 7.421, 7.859], [7.484, 0.996, 11.645], [0.81, 5.922, 17.645], [8.788, 5.259, 17.101], [4.251, 3.725, 21.133], [0.369, 3.728, 22.608], [9.706, 7.319, 17.17], [6.463, 6.353, 15.731], [5.666, 5.48, 20.651], [3.136, 5.475, 20.845], [2.811, 0.224, 22.656], [8.241, 7.166, 15.645], [6.914, 1.974, 22.234], [2.537, 5.391, 18.606], [8.388, 5.475, 20.846], [6.915, 8.973, 22.234], [9.594, 1.979, 12.725], [10.429, 8.427, 14.673], [6.645, 3.638, 18.722], [8.06, 7.223, 22.658], [5.62, 3.728, 22.606], [5.664, 1.978, 20.648], [4.39, 4.464, 12.42], [1.666, 8.972, 22.235], [9.166, 0.448, 18.972], [6.101, 5.839, 17.573], [1.665, 5.474, 22.236], [4.252, 7.225, 21.135], [3.51, 4.649, 14.16], [1.452, 3.539, 18.544], [1.665, 1.974, 22.234], [0.369, 0.228, 22.607], [8.704, 9.179, 16.954], [9.502, 3.725, 21.134], [9.501, 7.226, 21.134], [0.369, 7.229, 22.61], [0.414, 1.978, 20.65], [0.473, 3.54, 15.531], [1.584, 0.709, 17.587], [7.709, 5.385, 18.802], [5.29, 3.646, 17.235], [3.138, 8.974, 20.846], [2.65, 0.399, 14.045], [9.634, 2.383, 14.653], [8.061, 0.223, 22.656], [3.993, 3.773, 18.933], [10.168, 0.032, 17.278], [3.598, 9.257, 16.462], [2.81, 7.222, 22.658], [3.137, 1.976, 20.845], [8.904, 7.076, 18.961], [8.387, 8.975, 20.846], [3.724, 0.526, 15.556], [2.811, 3.724, 22.659], [3.426, 7.128, 18.948], [9.501, 0.226, 21.133], [0.611, 8.738, 17.598], [7.964, 2.046, 18.532], [9.119, 3.724, 19.053], [4.25, 0.225, 21.133], [5.619, 0.229, 22.607], [0.416, 5.479, 20.651], [8.387, 1.976, 20.844], [5.618, 7.228, 22.609], [10.426, 4.028, 17.333], [0.416, 8.978, 20.65], [3.793, 0.308, 19.066], [4.411, 6.851, 15.315], [6.916, 5.474, 22.235], [5.666, 8.978, 20.651], [6.138, 8.47, 15.853], [9.324, 2.122, 16.997], [8.061, 3.724, 22.658], [2.785, 1.963, 18.576], [1.776, 10.214, 12.141], [7.3, 3.632, 14.473], [1.801, 8.119, 12.86], [3.821, 2.212, 16.794], [10.11, 0.404, 15.106], [7.729, 8.704, 15.849], [6.352, 9.499, 14.241], [4.615, 8.282, 15.91], [9.497, 6.637, 9.954], [2.58, 9.079, 18.493], [7.953, 9.592, 14.499], [10.205, 6.362, 13.274], [6.62, 1.342, 15.577], [7.622, 2.166, 14.778], [2.058, 9.001, 9.574], [6.001, 8.532, 13.138], [5.608, 0.364, 14.883]]}, "structure_after_r2SCAN": {"cell_angstrom": [10.5, 10.5, 28.0], "elements": "O Si Si O O Si Si O O Si O O Si O O O O O Si O O O O O O O O O Si O O Si O O O Si Si O O O Si O O O Si O O Si O O Si Si Si O Si O O O O Si O O Si Si Si O Si Si O O O O O O Hf O Hf Hf O O O O Hf Hf O Hf O O O O O O Hf Hf O O Hf Hf O O Hf O O Hf Hf O O O O Hf Hf O O Hf O O Hf O O O O O Hf O O Hf O Hf O Hf O O O O Hf O O O Hf O O O O Hf Y Be O O O Be Be Be O Y O O Be O Be O O", "tags": "01110100000101101000111101010101000000001111011110100011100101011101100111221122212122111222121122112212222111121121112212121211122222121122112111111111111111111", "positions_angstrom": [[0.079, 10.281, 7.693], [9.561, 4.899, 12.713], [8.083, 5.979, 10.356], [0.798, 3.648, 9.825], [1.404, 2.57, 7.489], [6.211, 3.986, 8.874], [5.028, 10.358, 7.057], [2.867, 2.865, 5.379], [10.083, 4.404, 7.713], [9.795, 4.608, 6.101], [2.537, 8.238, 8.461], [6.192, 2.782, 9.958], [1.362, 2.436, 5.868], [6.13, 4.282, 15.119], [2.967, 10.023, 10.246], [9.0, 10.304, 5.534], [7.197, 7.171, 10.993], [5.268, 10.115, 8.636], [1.043, 3.939, 8.289], [8.203, 4.44, 5.75], [8.857, 9.036, 9.077], [5.134, 6.212, 12.169], [1.567, 1.784, 11.598], [0.67, 8.768, 10.16], [4.459, 1.349, 6.754], [9.626, 9.944, 12.46], [0.972, 0.906, 5.477], [5.01, 8.518, 10.678], [0.024, 10.211, 6.056], [6.453, 1.807, 16.894], [4.045, 9.175, 6.524], [6.124, 1.858, 11.278], [6.815, 3.069, 7.533], [0.403, 8.743, 5.534], [2.076, 5.134, 7.894], [9.358, 0.05, 8.745], [3.682, 5.298, 8.116], [0.218, 3.483, 5.341], [10.279, 6.094, 5.651], [7.656, 1.917, 5.414], [5.832, 7.627, 11.744], [8.633, 4.205, 13.909], [0.409, 4.089, 12.371], [2.823, 4.09, 11.268], [0.621, 7.326, 6.274], [4.82, 4.971, 9.368], [8.468, 4.928, 11.532], [4.584, 9.964, 10.109], [5.012, 0.709, 11.074], [2.228, 7.192, 6.064], [0.814, 7.288, 13.721], [4.264, 2.882, 6.225], [7.805, 0.562, 6.279], [8.265, 0.832, 7.824], [9.058, 0.827, 11.651], [5.751, 2.923, 12.475], [7.361, 5.103, 9.195], [6.435, 10.212, 6.275], [4.238, 3.925, 7.482], [3.114, 5.711, 15.096], [4.31, 6.599, 7.362], [1.684, 6.449, 14.858], [3.308, 7.849, 7.073], [1.388, 3.317, 11.299], [10.092, 7.958, 9.252], [9.66, 0.819, 10.146], [7.058, 3.302, 5.962], [9.442, 9.63, 14.067], [3.336, 5.002, 16.571], [5.545, 3.432, 5.346], [0.199, 7.421, 7.859], [7.462, 0.982, 11.563], [0.808, 5.894, 17.481], [8.808, 5.226, 16.914], [4.229, 3.691, 20.933], [0.348, 3.694, 22.408], [9.701, 7.282, 16.969], [6.402, 6.314, 15.445], [5.645, 5.446, 20.451], [3.115, 5.441, 20.645], [2.789, 0.19, 22.456], [8.174, 7.129, 15.495], [6.893, 1.94, 22.034], [2.526, 5.357, 18.426], [8.366, 5.441, 20.646], [6.894, 8.94, 22.034], [9.602, 1.925, 12.652], [10.356, 8.375, 14.581], [6.64, 3.62, 18.526], [8.039, 7.189, 22.458], [5.598, 3.694, 22.406], [5.642, 1.944, 20.448], [4.394, 4.438, 12.273], [1.644, 8.938, 22.035], [9.159, 0.428, 18.792], [6.101, 5.773, 17.302], [1.644, 5.44, 22.036], [4.231, 7.191, 20.935], [3.469, 4.618, 13.981], [1.447, 3.508, 18.401], [1.644, 1.94, 22.034], [0.348, 0.194, 22.407], [8.686, 9.14, 16.815], [9.481, 3.691, 20.934], [9.48, 7.192, 20.934], [0.347, 7.195, 22.41], [0.393, 1.945, 20.45], [0.461, 3.508, 15.392], [1.603, 0.684, 17.346], [7.69, 5.366, 18.577], [5.285, 3.632, 17.032], [3.116, 8.94, 20.646], [2.543, 0.356, 13.967], [9.578, 2.362, 14.567], [8.039, 0.19, 22.456], [3.992, 3.745, 18.745], [10.155, -0.017, 17.112], [3.533, 9.176, 16.317], [2.789, 7.188, 22.458], [3.115, 1.943, 20.645], [8.896, 7.043, 18.766], [8.366, 8.942, 20.646], [3.616, 0.471, 15.467], [2.79, 3.69, 22.459], [3.426, 7.092, 18.77], [9.48, 0.192, 20.933], [0.592, 8.709, 17.434], [7.931, 2.016, 18.345], [9.096, 3.692, 18.869], [4.229, 0.192, 20.933], [5.597, 0.195, 22.406], [0.395, 5.445, 20.451], [8.366, 1.942, 20.644], [5.597, 7.194, 22.409], [10.423, 4.001, 17.186], [0.394, 8.944, 20.45], [3.777, 0.279, 18.87], [4.338, 6.821, 15.137], [6.894, 5.44, 22.035], [5.644, 8.944, 20.451], [6.081, 8.414, 15.773], [9.281, 2.101, 16.819], [8.04, 3.69, 22.458], [2.783, 1.946, 18.378], [1.692, 10.207, 12.058], [7.183, 3.515, 14.214], [1.73, 8.094, 12.747], [3.806, 2.204, 16.616], [10.058, 0.358, 14.982], [7.664, 8.648, 15.754], [6.283, 9.474, 14.169], [4.566, 8.212, 15.803], [9.482, 6.63, 9.926], [2.555, 9.036, 18.327], [7.878, 9.573, 14.428], [10.109, 6.348, 13.16], [6.551, 1.277, 15.417], [7.554, 2.076, 14.6], [2.035, 9.013, 9.547], [5.988, 8.456, 13.094], [5.505, 0.304, 14.769]]}, "run_times": ["melt and quench of 2 cells with the learned potential PET-MAD, 64 runs (161 atoms): 2,073 to 7,025 s each on 4 vCPUs (AMD EPYC, Intel Xeon).", "r²SCAN relaxation, 128 runs (161 atoms): 112 to 794 s each on 16 vCPUs (AMD EPYC, Intel Xeon).", "HSE06 single point, 4 runs (161 atoms): 350 to 705 s each on 16 vCPUs (AMD EPYC, Intel Xeon)."]}